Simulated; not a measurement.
{"formula": "YScTeO6", "space_group": "P-31c", "property": "elastic stiffness", "method": {"name": "r²SCAN, from the stresses under strains of about 1% with the atoms relaxed, at 0 K", "program": "dft", "known_error": "In our tests of r²SCAN on semiconductors and insulators without moments, the bulk modulus was typically 6% from the measured one (167 crystals), and the shear modulus 4%, mostly too high (57)."}, "notes": ["The constants are the independent ones, in Voigt's notation, with x along a and y in the plane of a and b.", "The first three moduli are a polycrystal's, as Hill's means of Reuss's and Voigt's bounds, and they give the sound speeds and the Debye temperature. The hydrostatic bulk modulus is a single crystal's, in the limit of zero pressure. The minimum conductivity is Cahill's estimate of what vibrations alone would carry in the same solid fully disordered, at high temperature, and isn't the crystal's.", "An elastically stable crystal can still have unstable vibrations.", "The values leave out spin–orbit coupling.", "The remaining notes are on the crystal's structure and ground state.", "The gap in r²SCAN is typically 20 to 30% too narrow, by our tests."], "values": {"bulk_modulus_GPa": 150, "shear_modulus_GPa": 73.9, "young_modulus_GPa": 190, "poisson_ratio": 0.29, "elastically_stable": true, "elastic_constants_GPa": {"C11": 282, "C12": 127, "C13": 101, "C33": 174, "C44": 84.1, "C15": 17.8}, "density_g_per_cm3": 5.11, "hydrostatic_bulk_modulus_GPa": 144, "bulk_modulus_bounds_GPa": [144, 155], "shear_modulus_bounds_GPa": [71.2, 76.5], "universal_anisotropy_index": 0.46, "bulk_over_shear_modulus": 2.03, "young_moduli_along_x_y_z_GPa": [196, 196, 125], "linear_compressibilities_along_x_y_z_per_TPa": [1.44, 1.44, 4.07], "longitudinal_sound_speed_km_per_s": 6.96, "transverse_sound_speed_km_per_s": 3.8, "mean_sound_speed_km_per_s": 4.24, "debye_temperature_K": 538, "minimum_lattice_thermal_conductivity_W_per_m_K": 1.5}, "structure": {"cell": {"a": 5.288, "c": 9.586}, "sites": [["Y", "2b", 0, 0, 0], ["Sc", "2c", "1/3", "2/3", 0.25], ["Te", "2d", "2/3", "1/3", 0.25], ["O", "12i", 0.0255, 0.3697, 0.6379]], "relaxed_in": "r²SCAN", "starting_structure": "a calculated one from the Alexandria database"}, "ground_state": {"method": "r²SCAN", "program": "dft", "energy_above_hull_meV_per_atom": 33, "magnetic_order": "none"}, "run_times": {"this_property": ["r²SCAN relaxation in a fixed cell for the elastic constants, 5 runs (18 atoms, 75 k-points): from 6 s to 13 s (both of those: 5 steps) on 16 vCPUs (AMD EPYC), summing to 44 s."]}}